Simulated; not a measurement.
{"formula": "Ta6WRu5", "space_group": "Immm", "property": "plasma frequency and Fermi velocity", "method": {"name": "r²SCAN", "program": "The DFT code and BoltzTraP2 26.3.1", "known_error": "In our tests on 28 metals, its plasma frequencies missed the measured ones by 13% in the median and were mostly too high, most of all in the magnets Fe and FeSn, at 1.7 and 2.6 times the measured."}, "notes": ["BoltzTraP2 interpolated the bands from 3306 irreducible k-points. The sums over the Fermi surface are at 300 K, without spin–orbit coupling. The plasma frequency is Drude's, unscreened. All electrons are taken to have one mean free path λ, which isn't calculated. Correlations that make electrons heavier are left out."], "structure": {"cell": {"a": 4.416, "b": 6.49, "c": 13.293}, "sites": [["Ta", "4g", 0, 0.2458, 0], ["Ta", "8l", 0, 0.2529, 0.3341], ["W", "2b", 0, 0.5, 0.5], ["Ru", "2c", 0.5, 0.5, 0], ["Ru", "4i", 0, 0, 0.1744], ["Ru", "4j", 0.5, 0, 0.3373]], "relaxed_in": "r²SCAN", "starting_structure": "a calculated one from the Alexandria database"}, "values": {"plasma_frequency_eV": 4.01, "rms_fermi_velocity_1e5_m_per_s": 3.43, "resistivity_times_mean_free_path_1e-16_ohm_m2": 11.5, "lowest_plasma_frequency_eV": 3.52, "highest_plasma_frequency_eV": 4.51, "resistivity_times_mean_free_path_along_best_axis_1e-16_ohm_m2": 8.86, "resistivity_times_mean_free_path_along_worst_axis_1e-16_ohm_m2": 14.9}, "ground_state": {"method": "r²SCAN", "program": "dft", "energy_above_hull_meV_per_atom": 48, "magnetic_order": "none"}, "notes_on_the_results": {"notes": ["The plasma frequency is 4.51 eV along b, 3.95 along a and 3.52 along c, with a root mean square of 4.01. On their own k-mesh, these sums have 0.83 states per eV and atom at the Fermi level.", "The resistivity times λ is 8.86 × 10⁻¹⁶ Ω m² along b, 12.2 along a and 14.9 along c, with a harmonic mean of 11.5."]}, "run_times": {"this_property": ["r²SCAN single point with band energies, 13 runs (12 atoms, 243 k-points): from 10 s (bands at 77 k-points) to 36 s (bands at 826 k-points) on 16 vCPUs (AMD EPYC), summing to 4.8 min.", "BoltzTraP2, band interpolation and Boltzmann transport, 4 runs (12 atoms): from 6 s (9 bands, 77 irreducible k-points) to 11 s (10 bands, 1,178 irreducible k-points) on 4 vCPUs (AMD EPYC), summing to 31 s.", "BoltzTraP2, band interpolation and Boltzmann transport (12 atoms, 10 bands, 3,306 irreducible k-points): 40 s on 32 vCPUs (Intel Xeon).", "Together these used 1.7 vCPU-hours."]}}